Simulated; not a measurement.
{"material": "amorphous Ge₄₆Se₅₄", "family": "infrared chalcogenide glasses", "design": {"base": "Se", "second": "Ge", "second_percent": 46, "third": null, "third_percent": 0, "fourth": null, "fourth_percent": 0}, "nominal_atomic_percent": {"Ge": 46.0, "Se": 54.0}, "method": "One cell of this glass, which learned potentials quenched from the melt and DFT then relaxed. One cell's values scatter about the glass's. The melts were cooled under a load, which was chosen to bring six trial glasses near their measured densities. So fast a quench leaves more disorder than a real glass has, and the composition may really crystallise or unmix. VASP then calculated the cells in r²SCAN+rVV10 at one k-point, without spin. A cell counts as relaxed if no force is over 0.15 eV/Å. A learned potential proposes how the ions follow a strain or a field, and directions in which it slides are pinned. That can leave one cell's modulus a fifth too high. The moduli are Voigt's averages, an upper bound. Neighbours are counted within 0.4 Å of the sum of their covalent radii but not across four-membered rings, and their means are over the atoms. The mean bond length averages each kind of bond's median. The formation energy is from the elements' crystals and molecules, whose runs had their own cutoff and k-meshes, with no correction. The electrons' responses are plain r²SCAN's. The spectrum is of independent electrons on a finer mesh, with the empty bands raised by HSE06's shift. Tauc's line is fitted where α is 100,000 to 400,000 per cm. The index is at 1550 nm, from that spectrum alone. The index leaves out the defects' absorption, below the Tauc gap or under 0.25 eV in r²SCAN. A nearly gapless cell's index can be a fifth from the others'.", "check_against_measurements": {"summary": "Against measurements on chalcogenide films and glasses, this method's mean error, and its root-mean-square error in a change, were: density 3% low and 4% (32 cases, and 1 with no value); Young's modulus 14% low and 20% (32 cases); index 7% high and 11% (18 cases); dielectric constant κ 4% high and 24% (8 cases, and 2 with no value); Tauc gap 22% low and 29% (27 cases). Over amorphous materials of all sorts, they were 1% high and 2% for 50 bond lengths, and 1% high and 13% for 53 coordination numbers. Between like materials the Tauc gap did no better than predicting no change. There were too few cases to judge dielectric constant κ. No formation energy or thermal conductivity was compared.", "properties": {"density": {"bar": "met", "least_change_taken_as_resolved": "10%"}, "Young's modulus": {"bar": "missed, with an error in a change of 20%, against a bar of 13% and 44% for predicting no change", "least_change_taken_as_resolved": "22%"}, "refractive index": {"bar": "missed, with an error in a change of 11%, against a bar of 3.5% and 22% for predicting no change", "least_change_taken_as_resolved": "13%"}, "mean bond length": {"bar": "missed, with an error in a change of 2.7% among films, against a bar of 2% and 22% for predicting no change", "least_change_taken_as_resolved": "4%"}, "mean coordination number": {"bar": "missed, with an error in a change of 13% (15% among films), against a bar of 10% and 69% for predicting no change", "least_change_taken_as_resolved": "17%"}}, "failed": {"Tauc gap, between like materials": "an error in a change of 29%, against a bar of 9% and 24% for predicting no change"}}, "atoms_in_the_cell": {"Ge": 46, "Se": 54}, "density_g_per_cm3": 4.611, "youngs_modulus_gpa": 25.296, "mean_coordination": 2.88, "mean_bond_length_angstrom": 2.445, "formation_energy_ev_per_atom": -0.152, "static_dielectric_constant": 16.131, "refractive_index": 3.118, "tauc_gap_ev": 1.014, "bulk_modulus_gpa": 18.047, "shear_modulus_gpa": 9.987, "electronic_dielectric_constant": 9.053, "hse06_gap_between_levels_at_gamma_ev": 1.367, "failures": [], "structure_from_the_learned_potential": {"cubic_cell_side_angstrom": 13.981, "positions_angstrom": {"Ge": [[8.845, 3.653, 11.422], [1.872, 13.283, 11.739], [9.992, 1.799, 5.168], [11.406, 6.357, 4.168], [0.825, 9.761, 11.379], [12.422, 2.885, 4.496], [6.671, 8.191, 0.294], [5.399, 12.9, 5.358], [8.286, 10.062, 0.872], [10.388, 0.394, 7.262], [8.182, 4.74, 6.249], [11.985, 8.353, 2.895], [9.669, 5.3, 9.767], [6.884, 7.652, 7.696], [8.625, 4.07, 2.346], [4.127, 5.571, 1.609], [13.294, 12.868, 5.553], [0.151, 9.444, 0.396], [10.075, 11.13, 9.013], [3.69, 8.46, 5.77], [2.063, 2.919, 0.022], [11.858, 13.228, 3.456], [1.085, 5.914, 5.223], [13.89, 9.378, 4.076], [3.016, 12.749, 6.196], [9.924, 0.705, 9.767], [4.963, 1.234, 7.741], [7.862, 7.008, 9.896], [13.025, 3.769, 9.954], [7.006, 5.937, 13.261], [9.172, 6.606, 5.054], [12.734, 8.234, 8.237], [7.875, 9.07, 11.277], [6.601, 2.273, 11.489], [1.649, 5.49, 11.52], [13.723, 10.448, 6.403], [11.672, 11.519, 1.548], [8.675, 12.297, 11.845], [5.663, 7.237, 4.063], [1.767, 2.225, 6.322], [9.551, 1.297, 1.538], [13.76, 2.001, 13.277], [6.292, 12.437, 2.465], [2.646, 2.406, 10.108], [3.406, 13.697, 0.442], [7.564, 12.76, 0.301]], "Se": [[12.703, 7.588, 0.808], [5.56, 2.947, 9.24], [9.235, 5.097, 13.371], [11.257, 4.44, 2.761], [7.742, 10.911, 9.7], [5.676, 0.461, 3.609], [0.74, 10.778, 2.321], [6.644, 13.61, 7.238], [10.094, 13.11, 0.341], [1.413, 7.571, 3.547], [1.901, 5.185, 0.9], [7.295, 1.222, 0.563], [6.147, 5.775, 11.021], [1.466, 13.888, 4.75], [6.047, 5.581, 6.83], [5.868, 4.313, 0.577], [1.155, 13.018, 13.969], [7.784, 2.912, 4.788], [1.286, 3.733, 4.276], [12.786, 5.961, 6.042], [3.439, 1.763, 1.624], [1.871, 11.512, 10.189], [7.639, 0.269, 10.375], [3.392, 3.671, 12.117], [12.797, 0.529, 7.269], [11.887, 6.116, 9.916], [11.052, 12.691, 10.56], [13.463, 4.359, 12.37], [6.328, 10.956, 4.404], [0.789, 8.14, 9.689], [4.421, 5.158, 3.881], [2.101, 8.85, 13.182], [3.032, 13.873, 8.321], [8.624, 8.545, 6.252], [4.67, 7.969, 1.655], [2.206, 10.537, 6.712], [9.626, 9.538, 12.856], [12.994, 10.631, 12.653], [9.622, 3.811, 7.859], [2.471, 6.691, 6.979], [1.414, 4.408, 9.163], [10.078, 9.888, 2.788], [5.813, 9.437, 12.396], [9.998, 11.98, 6.82], [4.185, 2.438, 5.864], [9.45, 13.825, 3.808], [10.985, 9.153, 9.763], [4.191, 11.747, 1.484], [10.731, 2.126, 11.492], [12.85, 1.255, 2.664], [8.038, 6.51, 2.947], [4.132, 13.927, 12.136], [5.049, 9.085, 7.82], [0.49, 1.119, 10.985]]}}, "structure_relaxed_by_dft": {"cubic_cell_side_angstrom": 13.992, "positions_angstrom": {"Ge": [[8.764, 3.646, 11.483], [1.827, 13.271, 11.732], [10.1, 1.899, 5.18], [11.433, 6.347, 4.268], [0.75, 9.747, 11.41], [12.656, 2.887, 4.515], [6.631, 8.226, 0.278], [5.451, 12.853, 5.381], [8.302, 10.067, 0.814], [10.388, 0.413, 7.259], [8.183, 4.711, 6.265], [11.943, 8.39, 3.006], [9.574, 5.287, 9.8], [6.853, 7.652, 7.699], [8.792, 4.098, 2.327], [4.055, 5.601, 1.592], [13.34, 12.885, 5.53], [0.13, 9.446, 0.452], [10.163, 11.146, 9.007], [3.67, 8.439, 5.743], [2.01, 2.9, 13.988], [11.986, 13.271, 3.4], [1.077, 5.88, 5.282], [13.862, 9.392, 4.153], [3.081, 12.671, 6.216], [9.94, 0.721, 9.79], [4.983, 1.22, 7.796], [7.783, 6.998, 9.894], [12.854, 3.775, 9.918], [6.935, 5.957, 13.273], [9.18, 6.596, 5.119], [12.809, 8.358, 8.111], [7.907, 9.033, 11.273], [6.557, 2.209, 11.57], [1.554, 5.51, 11.51], [13.733, 10.506, 6.451], [11.7, 11.557, 1.499], [8.723, 12.253, 11.895], [5.661, 7.275, 4.042], [1.816, 2.102, 6.343], [9.685, 1.395, 1.475], [13.695, 1.996, 13.284], [6.375, 12.496, 2.471], [2.497, 2.414, 10.006], [3.434, 13.737, 0.395], [7.602, 12.911, 0.314]], "Se": [[12.673, 7.613, 0.909], [5.667, 2.914, 9.262], [9.194, 5.162, 13.375], [11.362, 4.481, 2.784], [7.833, 10.849, 9.657], [5.704, 0.458, 3.659], [0.736, 10.764, 2.393], [6.659, 13.596, 7.286], [10.178, 13.171, 0.23], [1.342, 7.55, 3.605], [1.822, 5.186, 0.873], [7.367, 1.343, 0.696], [6.036, 5.795, 11.045], [1.537, 13.81, 4.727], [6.038, 5.583, 6.822], [5.767, 4.329, 0.556], [1.173, 13.023, 0.0], [7.84, 2.939, 4.714], [1.325, 3.709, 4.276], [12.802, 5.805, 6.131], [3.459, 1.787, 1.592], [1.81, 11.475, 10.199], [7.679, 0.225, 10.48], [3.273, 3.643, 12.045], [12.823, 0.596, 7.188], [11.785, 6.096, 9.885], [11.094, 12.72, 10.569], [13.371, 4.325, 12.368], [6.45, 10.961, 4.364], [0.718, 8.123, 9.708], [4.368, 5.211, 3.876], [2.04, 8.807, 13.194], [3.007, 13.883, 8.304], [8.664, 8.539, 6.336], [4.607, 7.994, 1.641], [2.214, 10.483, 6.778], [9.66, 9.349, 12.858], [12.962, 10.652, 12.737], [9.535, 3.732, 7.919], [2.458, 6.701, 7.02], [1.235, 4.435, 9.144], [10.089, 9.967, 2.792], [5.834, 9.484, 12.346], [10.057, 11.992, 6.818], [4.219, 2.468, 5.935], [9.617, 13.939, 3.731], [11.156, 9.204, 9.754], [4.32, 11.789, 1.367], [10.719, 2.189, 11.511], [13.065, 1.263, 2.63], [8.077, 6.496, 2.985], [4.086, 13.962, 12.066], [5.032, 9.098, 7.789], [0.437, 1.086, 10.978]]}}, "run_times": ["melt and quench on a learned NEP in LAMMPS, and an anneal on PET-MAD-S 1.6, 6 runs (100 atoms): 756 to 1,267 s each on 4 vCPUs (AMD EPYC, Intel Xeon).", "r²SCAN+rVV10 relaxation in VASP, 6 runs (100 atoms): 321 to 1,048 s each on 16 vCPUs (AMD EPYC, Intel Xeon).", "r²SCAN response to a field in VASP, 4 runs (100 atoms): 1,077 to 2,839 s each on 16 vCPUs (AMD EPYC, Intel Xeon).", "r²SCAN+rVV10 force constants in VASP, 4 runs (100 atoms): 495 to 800 s each on 16 vCPUs (AMD EPYC).", "r²SCAN+rVV10 elastic constants in VASP, 6 runs (100 atoms): 774 to 1,300 s each on 16 vCPUs (AMD EPYC, Intel Xeon).", "HSE06 levels in VASP, 4 runs (100 atoms): 120 to 231 s each on 16 vCPUs (AMD EPYC, Intel Xeon).", "r²SCAN optical spectrum in VASP, 4 runs (100 atoms): 420 to 1,286 s each on 16 vCPUs (AMD EPYC, Intel Xeon)."]}